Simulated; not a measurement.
{"step": "SiN(CH3)2* + H* → HN(CH3)2* + Si*", "face": "ZrSi₂(021)", "about": "Part of a network of reactions for the thermal atomic layer deposition of ZrSi2 on itself. The slab was cut from the crystal at rev-vdW-DF2's lattice (a = 3.698, b = 14.789, c = 3.674 Å), and is 8.9 Å thick, with its lowest 56% of atoms held and Si outermost. In rev-vdW-DF2 it had the lowest surface energy, by only 2.8%, of 36 endings of 9 low-index faces that aren't polar, each in its smallest cell, at chemical potentials midway between those of the film's equilibria with its two neighbouring solids. In rev-vdW-DF2's tests of this slab with Cl, CO and an adatom, a finer k-mesh than the energies' moved an energy of adsorption by up to 0.02 eV (1.3%), a wider cell (where the site was the same) by 0.03 eV (2.3%), and more held layers by 0.10 eV (7.1%), where the percentages are of those energies' mean size. By rev-vdW-DF2's static energies this ending would take up more Si even at the film's Si-poor limit, so a lone fragment here binds to a face that would probably be partly covered.", "method": "Plane-wave PAW DFT in our DFT code. rev-vdW-DF2 made the structures and vibrations, from starts that learned potentials proposed, and r²SCAN+rVV10, optB88-vdW and RPBE are single points on those structures. optB88-vdW is close kin to rev-vdW-DF2, so their agreement shows little, and RPBE has no dispersion, so it binds large fragments too weakly. A star marks what is adsorbed. Each fragment is alone in its cell on a clean face, where a film that grows is crowded and rough. Energies are electronic, with no zero-point energy unless they say so. The slab is Zr18Si36, with its lowest 30 atoms held, in a cell of 0.92 nm² by 27.5 Å, with a dipole correction. Its k-mesh is 2×2 shifted for structures and 3×3 for energies, which are extrapolated from a Gaussian smearing of 0.2 eV. Each energy had a search for lower electronic states. rev-vdW-DF2's also tested for a magnet, and the other methods have spin only where it found one. Wavenumbers are with the slab held still, so by the reduced mass the stretch of a bond to one of its atoms is too low, by up to about half where that atom is much the lighter. Reactants and products are each at their lowest found, and apart, from runs that aren't among those timed here. Atoms count as bonded within 1.22 times the sum of their covalent radii plus 0.1 Å, and hollows of different stacking aren't told apart.", "search": "The learned potential PET-MAD began 18 scans and 40 guesses with the bonds half made, and refined the lowest. Another learned potential climbed from 32 copies of the lowest tops. DFT tried 2 of the lowest paths, and a lower one may exist. Moves between sites and conformers are taken to be faster than the step. One calculator jumped between all these structures, which is the likely cause of any warning on its trajectory's energy.", "known_errors": ["Against 15 barriers of small molecules on Ru, Rh, Ir and NiAl, derived from measurements (three are those of functionals that match molecular beams, one of them RPBE), the mean absolute error was 0.41 eV (46% of the mean size) in rev-vdW-DF2, 0.50 (55%) in r²SCAN+rVV10, 0.35 (39%) in optB88-vdW and 0.16 (18%) in RPBE. On average rev-vdW-DF2 put the 7 from the gas 0.56 eV (77%) too low, the 5 splittings on the surface 0.29 eV (31%) too low and the 3 recombinations 0.28 eV (22%) too high. In rev-vdW-DF2, 29 differences between them of over 0.2 eV (0.87 on average) were 58% off, and 86% had the right sign. So rev-vdW-DF2 missed our pass mark (0.2 eV and 25%, with differences under 50% off and 85% right in sign). RPBE met it. Trends between faces are barely tested. No measured case had a halogen, a precursor or a large ligand, or was on Mo or a silicide.", "A random 162 steps were searched again on PET-MAD alone, about three times as hard and from another seed. In rev-vdW-DF2 its top was over 0.1 eV lower (about 14% of a typical barrier) in 24, and that much higher in 11. Only 10 of the lower ones were converged saddles that lead to the products, and those were at most 0.5 eV lower.", "As a test of the program alone, VASP made r²SCAN+rVV10 single points on the same structures for 1099 steps of smaller fragments without spin. Its barriers differed from our DFT code's by a mean 0.004 eV (0.6% of their mean size), and by at most 0.03."], "outcome": "The top is a saddle that was converged on DFT's forces, with a negative curvature along its mode. DFT relaxations from its two sides gave the structures before and after it. Those could stop at 0.05 eV/Å, so either may be a shelf and no true minimum. It's the highest point of a path of several stages, not all of which DFT followed.", "top_above_the_reactants_eV": {"rev-vdW-DF2": 1.75, "r²SCAN+rVV10": 1.89, "optB88-vdW": 1.74, "RPBE": 1.97, "range": "0.23 eV, 13% of their mean size (0.15 eV without RPBE)"}, "reaction_energy_eV": {"rev-vdW-DF2": 0.54, "r²SCAN+rVV10": 0.56, "optB88-vdW": 0.52, "RPBE": 0.79, "range": "0.27 eV, 45% of their mean size (0.04 eV without RPBE)", "signs": "agree"}, "rates": {"about": "By transition-state theory, at kT/h over the highest in free energy of the top and the two sides, with no tunnelling, diffusion or count of equivalent paths. Where two fragments meet, a constant is per site, and is to be multiplied by both coverages. The adsorbate's atoms vibrate harmonically on a rigid slab, with imaginary modes and those under 50 cm⁻¹ raised to that, which understates the entropy of what is loosely bound.", "°C": [200, 300, 400], "forward": {"rev-vdW-DF2_zero_point_change_to_the_top_eV": -0.06, "rev-vdW-DF2_prefactor_over_the_top_at_300_°C_per_s": "8.6e+11", "log10_rate_constant_per_s": {"rev-vdW-DF2": [-6.1, -2.9, -0.7], "r²SCAN+rVV10": [-7.6, -4.2, -1.8], "optB88-vdW": [-6.0, -2.9, -0.6], "RPBE": [-8.4, -4.9, -2.3], "range": [2.4, 2.0, 1.7], "range_without_RPBE": [1.6, 1.3, 1.2]}}, "backward": {"rev-vdW-DF2_zero_point_change_to_the_top_eV": -0.22, "rev-vdW-DF2_prefactor_over_the_top_at_300_°C_per_s": "3.2e+12", "log10_rate_constant_per_s": {"rev-vdW-DF2": [1.8, 3.7, 5.1], "r²SCAN+rVV10": [0.5, 2.7, 4.2], "optB88-vdW": [1.8, 3.7, 5.1], "RPBE": [2.2, 4.0, 5.4], "range": [1.7, 1.3, 1.2], "range_without_RPBE": [1.3, 1.0, 0.9]}}}, "in_rev-vdW-DF2": {"apart": {"SiN(CH3)2*": "Si to 3 Si and 2 Zr", "H*": "H to 1 Si and 1 Zr", "HN(CH3)2*": "N to 1 Si", "Si*": "Si to 2 Si and 2 Zr"}, "along_the_path": {"before": {"eV_against_the_top_on_the_structures_mesh": -0.94, "parting_N5–Si10_Å": 1.73, "forming_N5–H11_Å": 3.53, "bonded": "Si to 2 Si and 2 Zr; H to 1 Si and 1 Zr"}, "top": {"eV_against_the_top_on_the_structures_mesh": 0.0, "parting_N5–Si10_Å": 1.88, "forming_N5–H11_Å": 1.54, "bonded": "Si to 2 Si and 2 Zr; H to 1 Si"}, "after": {"eV_against_the_top_on_the_structures_mesh": -0.9, "parting_N5–Si10_Å": 2.05, "forming_N5–H11_Å": 1.04, "bonded": "Si to 2 Si and 2 Zr"}}, "at_the_top": {"bonds_to_the_slab_Å": {"Si10–Si(s)": [2.29, 2.33], "Si10–Zr(s)": [2.9, 3.08], "H11–Si(s)": [1.8]}, "own_bonds_Å": {"C1–N5": 1.47, "N5–C6": 1.47, "N5–Si10": 1.88}, "bader_charge_e": -0.26, "bader_charges_e": {"C1": 0.3, "N5": -1.25, "C6": 0.3, "Si10": 0.33}, "work_function_eV": {"clean": 4.95, "with_it": 3.87}, "d_band_centre_of_the_bonded_atoms_when_clean_eV": 1.29, "largest_move_of_a_slab_atom_Å": 0.11, "wavenumbers_cm-1": "1224i 84 98 112 133 186 205 222 245 336 370 410 557 830 879 932 1019 1074 1121 1131 1203 1381 1407 1415 1428 1435 1446 2908 2914 2969 2981 2999 3007", "structure_Å": "C1 0.00 0.00 3.02; H2 0.96 -0.22 2.52; H3 0.18 0.70 3.85; H4 -0.40 -0.94 3.42; N5 -0.96 0.56 2.05; C6 -2.28 0.73 2.65; H7 -2.22 1.34 3.57; H8 -2.69 -0.26 2.92; H9 -2.97 1.21 1.94; Si10 -0.30 1.97 1.00; H11 -0.99 -0.59 1.02; Zr(s) -1.03 0.39 -1.33; Zr(s) 1.08 3.50 -1.29; Si(s) -1.75 3.04 -0.41; Si(s) 1.55 0.93 0.03; Si(s) -0.59 -2.09 0.10"}}, "run_times": ["a search for a fragment's poses with the learned potential PET-MAD (64 atoms): 811 s on 16 vCPUs (Intel Xeon).", "a search for a step's saddles with the learned potential PET-MAD (65 atoms): 1,388 s on 16 vCPUs (AMD EPYC).", "rev-vdW-DF2 search for a saddle and its ends in our DFT code, with the learned potential PET-MAD choosing the steps (65 atoms): 755 s on 16 vCPUs (Intel Xeon).", "rev-vdW-DF2 relaxation of a slab in our DFT code (54 atoms): 18 s on 16 vCPUs (AMD EPYC).", "rev-vdW-DF2 single point on a slab in our DFT code, with a search for lower electronic states, 3 runs (54 to 65 atoms): 10 to 330 s each on 16 vCPUs (AMD EPYC, Intel Xeon).", "r²SCAN+rVV10 single point on a slab in our DFT code, with a search for lower electronic states, 2 runs (54 to 65 atoms): 89 to 227 s each on 16 vCPUs (AMD EPYC, Intel Xeon).", "optB88-vdW single point on a slab in our DFT code, with a search for lower electronic states, 2 runs (54 to 65 atoms): 58 to 75 s each on 16 vCPUs (Intel Xeon).", "RPBE single point on a slab in our DFT code, with a search for lower electronic states, 2 runs (54 to 65 atoms): 28 to 42 s each on 16 vCPUs (Intel Xeon).", "searches for saddles and their ends with a learned potential, and not DFT (65 atoms): 21 s on one shared H100.", "rev-vdW-DF2 force constants of an adsorbate by finite differences in our DFT code, 2 runs (65 atoms): 230 to 897 s each on 16 vCPUs (AMD EPYC, Intel Xeon)."]}